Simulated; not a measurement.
{"property": "core-level binding energies and their shifts (XPS)", "molecule": "AsCl3", "molecule_name": "arsenic trichloride", "structure_from": "One conformer of a single free molecule, which r²SCAN+rVV10 in our DFT code relaxed from the learned potential OrbMol's. Some such vapours are largely dimers, and some of these compounds may never have been made.", "series": ["Core levels of compounds of As, as free molecules, changing the ligands", "Core levels of the compounds MCl3, as free molecules, changing the central atom M"], "definition": "A binding energy is the energy that takes one electron out of that atom's core shell, with the other electrons relaxed and the nuclei held, as in the main line of an X-ray photoelectron spectrum (XPS). It counts from the vacuum level. A shift is this line less the other, so that a positive one is a higher binding energy. Its initial-state part is the change in the depth of the shell's Kohn–Sham level without a hole, and its final-state part is the rest, which is negative where the hole is better screened. Satellites, multiplets and vibrations are left out.", "method": "Plane-wave PAW DFT in VASP 6.6.1, in r²SCAN, HSE06, RPBE and PBEsol, all on that one structure, with a cutoff of 450 eV, real-space projectors, Gaussian smearing of 0.05 eV and a cube 14 Å wide, with the Coulomb kernel cut off. The PAW files are As_GW and Cl_GW. Each energy is the difference of two self-consistent total energies, with and without the hole (ΔSCF). The hole is spherical and has no spin, and the rest of the core is frozen. The runs have no spin. The electron leaves the molecule. With a hole the bands' fillings are held, with few or no empty bands, so VASP's warnings of too few bands and of their order are expected. The energy is minimised until a step gains under 3 meV, or for at most 40 steps (twice, if those still gain over 30), in PBEsol from the ground state's orbitals, and then in each other functional from the last one's. That aims at the state which grows out of the ground state, though where the hole pulls an empty level down, electrons can drift into it. Charges are Bader's, from critic2, and count the hole's own. They're only a rough guide to a shift, since a hole makes its atom's basin swell, and the border between two atoms of one element moves easily.", "scale": "The calculation gives only differences, so each functional is made to match one measured line of each element, which no shift depends on: As 3d5/2 at 41.7 eV from the Fermi level in arsenic (as given by the X-Ray Data Booklet), with HSE06 made to match r²SCAN on AsH3 gas instead; Cl 2p3/2 at 207.39 eV in HCl gas (as given by Beach, 1985). ", "known_errors": "Our lab check was on free molecules. r²SCAN missed 90 measured shifts between two gases or two atoms of one by 0.14 eV on average, or 7% of their mean size (HSE06 by 0.16 eV, RPBE by 0.21 eV and PBEsol by 0.17 eV), and by 0.8 at most, and had the right sign in 86 of the 86 of 0.2 eV or more. That met our own marks. It didn't cover all of this molecule's elements. The scale of As is set in a metallic crystal, and carries over to other materials less well. On such scales r²SCAN's binding energies of gases were off from measurements by -0.1 to +0.1 eV for Sn, -1.2 to -0.3 eV for Ti, -1.1 to -0.3 eV for Cr, +0.3 to +0.4 eV for Fe and +0.2 to +0.9 eV for Co (at most 0.3%), and no other element was tested. A distance between such a line and another element's has that error too, and shifts between like compounds should be surer. On the molecules by which we chose the PAW files, r²SCAN's shifts differed on average from those of all-electron PySCF, whose whole core relaxes, by 0.07 eV for As (3%; 3 molecules; 0.03 eV in the final-state part alone) and 0.09 eV for Cl (3%; 7 molecules; 0.03 eV in the final-state part alone). A line also depends on its structure: bonds 0.02 Å shorter moved one molecule's Hf 4f by 0.22 eV.", "second_code": "PySCF repeated the shifts on the same structures, also with a spherical hole that has no spin, but always in the line's own shell, and with the whole core relaxed. Its r²SCAN has all electrons, scalar relativity (X2C), and Dyall's triple-zeta basis, with its core functions on the hole's atom. That missed 84 of our check's measured shifts by 0.14 eV on average, or 7%, where VASP's r²SCAN missed them by 0.13.", "lines": [{"line": "As 3d5/2", "atom": "As1", "which_is": "As bonded to 3 Cl", "atoms_like_it_with_itself": 1, "bond_lengths_ang": {"Cl": [2.18, 2.18, 2.18]}, "binding_energy_eV": {"r²SCAN": 51.48, "HSE06": 51.6, "RPBE": 51.24, "PBEsol": 51.28}, "shifts": [{"from": "free AsH3's As bonded to 3 H", "eV": {"r²SCAN": 2.53, "HSE06": 2.66, "RPBE": 2.32, "PBEsol": 2.38}, "initial-state_part_in_r²SCAN_eV": 3.26, "final-state_part_in_r²SCAN_eV": -0.73}], "that_shift_in_PySCF": {"eV": {"r²SCAN": 2.42}}, "in_r²SCAN": {"bader_charge_without_and_with_the_hole_e": [1.31, 1.21]}}, {"line": "Cl 2p3/2", "atom": "Cl2", "which_is": "Cl bonded to As", "atoms_like_it_with_itself": 3, "bond_lengths_ang": {"As": [2.18]}, "binding_energy_eV": {"r²SCAN": 206.03, "HSE06": 206.03, "RPBE": 205.93, "PBEsol": 206.03}, "shifts": [{"from": "free HCl's Cl bonded to H", "eV": {"r²SCAN": -1.36, "HSE06": -1.36, "RPBE": -1.46, "PBEsol": -1.36}, "initial-state_part_in_r²SCAN_eV": 0.24, "final-state_part_in_r²SCAN_eV": -1.6}], "that_shift_in_PySCF": {"eV": {"r²SCAN": -1.32}}, "in_r²SCAN": {"bader_charge_without_and_with_the_hole_e": [-0.44, 0.17]}}], "agreement_of_the_functionals": {"shifts_whose_sign_they_agree_on": 2, "shifts_whose_sign_they_disagree_on": 0, "their_mean_span": "0.22 eV, or 11% of the shifts' mean size"}, "structure": {"about": "In Å. The atoms with lines are numbered.", "atoms": ["As1 0.00 0.00 0.00", "Cl2 -1.45 -0.74 -1.45", "Cl 1.77 0.10 -1.27", "Cl -0.55 2.11 0.02"]}, "run_times": ["a molecule's ground state and core hole in PySCF, in r²SCAN, 2 runs (4 atoms): 41 to 56 s each on 16 vCPUs (Intel Xeon)."]}